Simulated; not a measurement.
{"formula": "MgTa4Ru5", "space_group": "P4/mmm", "property": "optical response and colour of a metal", "method": {"name": "r²SCAN", "program": "dft", "known_error": "In our tests on 21 metals, its reflectance near 633 nm missed the measured one by 4 percentage points in the median, but by 19 to 28 in copper, TiN and AuAl₂, and in an earlier test by 38 in VN."}, "notes": ["The spectrum is that of independent particles, without local fields or spin–orbit coupling. The free electrons' damping isn't calculated, but taken as 0.1 eV. The transitions between bands are smeared by 0.1 eV, and their lifetimes, which would smooth peaks and dips, are left out.", "A reflectance is a flat surface's at normal incidence, and the colour is that of its mirror reflection in daylight. They and ε are means over polarisations. The film is free-standing and has that mean ε, and the sunlight is AM1.5G. The sphere is far smaller than the wavelength, and a value for a range is a mean over photon energy. The dip is the lowest clear local minimum from 390 to 750 nm, and its place is only rough.", "These are the figures of the magnetic order that is given, and can change much with that order. The plasma energy and colour can be far off if the moments are false.", "The lowest plasmon is taken as the first energy at which ε₁ rises through zero with an ε₂ under 2, or under 5 if that zero is sharp. The strongest peak of energy loss can lie far higher. Over 8 eV ε₁ often grazes zero, so the plasmon can be many eV wide, and another zero could have counted. Its energy hasn't been tested against measurement.", "The remaining notes are on the crystal's structure and ground state.", "The magnetic orders were compared without spin–orbit coupling, which is strong on Ru, and can change which is lowest."], "caution": "The crystal's structure or ground state is in some doubt; see the notes after the results.", "values": {"unscreened_plasma_energy_of_free_electrons_eV": 3.79, "least_unscreened_plasma_energy_over_polarisations_eV": 1.22, "polarisation_of_plasmon_and_onset": "across c", "lowest_plasmon_eV": 16.65, "interband_onset_eV": null, "reflectance_percent": {"450 nm": 54, "550 nm": 53, "633 nm": 48, "650 nm": 48}, "permittivity_at_633_nm": {"ε1": 14, "ε2": 19}, "dip_in_reflectance": {"wavelength_nm": 660, "reflectance_percent": 48}, "interband_ε2": {"0.5 eV": 51, "0.75 eV": 46, "1 eV": 29, "1.25 eV": 26, "1.5 eV": 21, "2 eV": 20, "3 eV": 27, "5 eV": 13}, "colour_CIELAB": {"L*": 77, "a*": -3, "b*": -2, "C*": 4}, "sunlight_absorbed_by_an_opaque_piece_percent": 45, "daylight_through_a_10_nm_film_percent": 17, "width_of_hyperbolic_range_eV": 0.22, "absorption_of_a_small_sphere_in_water_um2_per_um3": {"400 to 700 nm": 7.8, "700 to 1350 nm": 5.1}, "mean_interband_ε2_from_800_to_2500_nm": 33}, "structure": {"cell": {"a": 3.163, "c": 15.653}, "sites": [["Mg", "1a", 0, 0, 0], ["Ta", "2g", 0, 0, 0.1952], ["Ta", "2g", 0, 0, 0.3999], ["Ru", "1d", 0.5, 0.5, 0.5], ["Ru", "2h", 0.5, 0.5, 0.1075], ["Ru", "2h", 0.5, 0.5, 0.3008]], "relaxed_in": "r²SCAN", "starting_structure": "a calculated one from the Open Quantum Materials Database"}, "ground_state": {"method": "r²SCAN", "program": "dft", "energy_above_hull_meV_per_atom": 55, "magnetic_order": "ferromagnetic", "kind_of_order_is_decided_in_this_method": false}, "notes_on_the_results": {"notes": ["The free electrons' plasma energy is 3.79 eV (4.6 across c and 1.2 along c). The plasmon is given for light polarised across c, where the crystal conducts best. That polarisation's ε₁ first rises through zero at 1.12 eV, but with an ε₂ of 20 that is too damped to count as a plasmon. The lowest zero that is sharp, or has little loss, is the plasmon at 16.65 eV.", "Up to 8 eV, the mean ε₂ of the transitions between bands has a local peak of 28 at 3.1 eV. For light polarised across c, the ε₂ of the transitions between bands is already over 1 at 0.3 eV, the lowest energy that is looked at, so no onset is given. A clear window, in which it stays under 1 just above the plasmon, is looked for only where the plasmon lies under 5 eV.", "The absorption of a small sphere of it in water has no strong, clear peak between 0.5 and 5 eV, but rises to 40 μm² per μm³ by 5 eV. The sphere's plasmon needs ε₁ near −3.5 and a small ε₂.", "From 0.34 eV to 0.56 eV the crystal is hyperbolic: ε₁ is negative for one polarisation and positive for another, and in both larger in size than ε₂. The loss matters least at 0.48 eV, where ε is −83 + 71i across c and 58 + 53i along c. Its lower end is set by the positive ε₁, and just beyond it ε is 58 + 59i along c. Its upper end is set by the positive ε₁, and just beyond it ε is 58 + 58i along c.", "The remaining notes are on the crystal's structure and ground state.", "The magnetic order is undecided, since the lowest states are too close to rank with confidence. DFT often gives a metal weak moments that the real one lacks, so this one's may not be real."]}, "run_times": {"this_property": ["r²SCAN single point with independent-particle optics (10 atoms, 576 k-points, 288-point k-mesh for the optics, 167 bands, k·p interpolation between the k-points, spin-polarised): 72 s on 16 vCPUs (AMD EPYC)."]}}